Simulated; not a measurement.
{"formula": "CsGdAuTe3", "space_group": "Cmcm", "property": "band gap", "method": {"name": "HSE06, without phonons or spin–orbit coupling", "program": "dft", "known_error": "In our tests HSE06 left no gap in two magnets that are measured to have one of about 1 eV or more."}, "notes": ["The calculation keeps the crystal's symmetry, so it could miss a gap that needs orbitals or charges to order, or atoms to pair."], "caution": "The crystal's structure or ground state is in some doubt; see the notes after the results.", "structure": {"cell": {"a": 4.248, "b": 17.425, "c": 11.366}, "sites": [["Cs", "4c", 0, 0.2498, 0.25], ["Gd", "4a", 0, 0, 0], ["Au", "4c", 0, 0.5353, 0.25], ["Te", "4c", 0, 0.9324, 0.25], ["Te", "8f", 0, 0.3753, 0.5515]], "relaxed_in": "r²SCAN+rVV10", "starting_structure": "a calculated one from the Open Quantum Materials Database"}, "values": {"band_gap_eV": 0.0}, "ground_state": {"method": "r²SCAN+rVV10", "program": "dft", "energy_above_hull_meV_per_atom": 48, "band_gap_eV": 0.0, "band_gap_with_spin_orbit_eV": 0.0, "magnetic_order": "antiferromagnetic", "kind_of_order_is_decided_in_this_method": false}, "notes_on_the_results": {"notes": ["The remaining notes are on the crystal's structure and ground state.", "The magnetic order is undecided, since the lowest states are too close to rank with confidence.", "r²SCAN+rVV10 can choose the wrong magnetic order in a metal."]}, "run_times": {"this_property": ["HSE06 single point with band energies, 2 runs (24 atoms, 12 k-points, bands at 16 k-points, spin-polarised): 3.5 to 4.8 min each on 32 vCPUs (Intel Xeon).", "PBEsol+U single point, 2 runs (24 atoms, 4 k-points, spin-polarised): 13 to 19 s each on 4 vCPUs (Intel Xeon).", "PBEsol+U search for the lowest filling of the orbitals (24 atoms, 4 k-points, spin-polarised, light settings): 2.1 min on 4 vCPUs (Intel Xeon).", "Together these used 4.6 vCPU-hours."]}}